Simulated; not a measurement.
{"material": "amorphous Si₂₉Ge₂₃S₂₄Se₂₄", "nominal_atomic_percent": {"Ge": 23.0, "S": 24.0, "Se": 24.0, "Si": 29.0}, "how_its_cells_were_made": "A learned potential (a NEP) cooled 6 melts of about 100 atoms (starting temperature 1200 K) at 0.7 K/ps, under 0.3 GPa, and another, PET-MAD, annealed them. VASP, in r²SCAN+rVV10 without spin, then relaxed each glass's atoms and volume at 0 K. The melts were cooled under a load, which was chosen to bring six trial glasses near their measured densities. So fast a quench leaves more disorder than a real glass has, and the composition may really crystallise or unmix.", "cell": "Number 4 of 6. One cell's values scatter about the glass's.", "atoms_in_the_cell": {"Ge": 23, "S": 24, "Se": 24, "Si": 29}, "structure": {"method": "A learned potential's quench, last relaxed in r²SCAN+rVV10 by our DFT code.", "cubic_cell_side_angstrom": 13.744, "positions_angstrom": {"Ge": [[10.95, 3.92, 11.73], [6.54, 6.85, 10.9], [1.62, 6.25, 5.4], [11.17, 13.09, 13.26], [12.77, 12.34, 10.17], [0.7, 4.12, 2.35], [13.53, 5.87, 13.18], [0.1, 8.04, 0.55], [3.0, 13.57, 9.4], [1.04, 13.66, 10.99], [1.96, 4.86, 0.24], [13.18, 0.47, 0.57], [13.26, 7.25, 11.15], [0.72, 10.47, 13.5], [5.3, 10.1, 8.67], [10.66, 1.48, 11.81], [12.51, 4.18, 9.79], [1.32, 9.69, 9.1], [11.34, 8.95, 10.67], [12.66, 2.41, 2.09], [12.29, 10.95, 12.17], [1.34, 8.86, 11.47], [1.85, 8.08, 7.16]], "S": [[5.04, 11.74, 5.34], [7.83, 3.14, 9.65], [2.34, 12.22, 12.27], [0.32, 1.53, 12.51], [10.24, 7.05, 0.03], [13.5, 12.81, 6.8], [2.14, 7.06, 1.45], [8.75, 6.66, 10.11], [5.76, 10.78, 10.75], [3.78, 2.4, 3.49], [12.16, 5.41, 5.24], [7.14, 10.12, 1.81], [7.15, 13.31, 7.27], [6.98, 2.18, 12.73], [3.61, 1.61, 13.33], [5.11, 3.68, 6.63], [10.56, 9.96, 1.87], [9.59, 11.21, 8.74], [9.39, 3.69, 5.1], [3.75, 6.31, 4.58], [6.42, 4.7, 3.54], [8.08, 13.33, 10.69], [3.99, 9.81, 0.58], [10.34, 12.37, 5.19]], "Se": [[8.85, 2.98, 1.51], [2.29, 9.52, 5.29], [5.01, 0.96, 10.01], [2.82, 1.09, 7.36], [6.75, 6.92, 6.7], [13.32, 11.68, 3.24], [10.25, 0.94, 7.96], [12.46, 1.43, 4.51], [5.69, 12.73, 13.44], [3.29, 7.39, 11.71], [13.45, 2.07, 9.06], [9.24, 6.99, 3.59], [5.69, 6.88, 0.78], [6.88, 1.41, 4.32], [9.25, 12.93, 0.97], [12.8, 7.94, 2.88], [8.08, 10.02, 5.75], [3.03, 12.64, 2.12], [11.91, 9.55, 6.81], [8.92, 9.99, 12.3], [0.48, 5.77, 9.47], [10.79, 4.68, 8.24], [3.68, 6.56, 8.25], [1.49, 4.02, 6.24]], "Si": [[7.97, 3.23, 3.59], [13.6, 5.9, 3.74], [3.7, 7.77, 0.15], [3.13, 11.2, 8.53], [1.71, 13.38, 6.01], [4.82, 5.79, 6.36], [1.89, 3.12, 4.17], [11.68, 0.76, 9.74], [1.01, 1.0, 4.21], [9.35, 4.64, 10.01], [3.08, 11.46, 6.2], [10.02, 10.81, 6.67], [6.01, 9.14, 0.28], [5.42, 3.14, 4.59], [10.87, 3.94, 1.91], [8.73, 13.16, 8.67], [0.89, 13.36, 2.33], [6.78, 9.19, 11.79], [12.7, 10.18, 8.97], [11.37, 5.18, 13.72], [6.49, 11.3, 6.9], [5.34, 0.93, 12.27], [12.39, 12.84, 4.98], [3.51, 13.26, 13.73], [8.36, 1.68, 11.15], [5.76, 7.69, 8.68], [10.5, 5.09, 3.95], [10.58, 7.84, 1.97], [8.87, 10.69, 0.72]]}}, "density": {"method": "The volume that VASP's r²SCAN+rVV10 gave after the learned potential's quench.", "known_error": "It was about 4% under the measured density in 32 chalcogenide glasses and films.", "g_per_cm3": 3.29}, "thermal_conductivity": {"method": "Calculated by the harmonic theory of Allen and Feldman, in r²SCAN+rVV10 without spin, by our plane-wave PAW DFT code. That relaxed the cell's atoms again at its volume, to 0.003 eV/Å, and found its force constants by perturbation theory, at 300 eV and Γ. They were interpolated to 4×4×4 wavevectors, with the long-ranged forces of the Born charges. A mode's diffusivity sums its couplings to the others by the heat flux, and we gave that sum's delta function a Gaussian's standard deviation of 0.63 meV, which is four spacings of the lower half of the modes. The modes have Bose–Einstein statistics, and the structure is frozen at every temperature. Anharmonicity, the long free paths of sound waves, any electrons' heat and a film's interfaces are left out.", "known_error": "It usually reads low, and it failed its check on changes. For about 35 chalcogenide glasses and films at room temperature, it gave a median of about 0.75 of the measured value, and 0.6 to 1.15 for eight in ten. Most bulk selenides read about 0.7, as did Ge₂Sb₂Te₅, the best-measured film, while one laboratory's films and two Te-rich glasses mostly read high. It followed the changes among bulk Ge–Ga–Se glasses, but among like tellurides it did worse than assuming none. Other temperatures are unchecked, and many such glasses soften or crystallise below 600 K.", "at_300_k_w_per_m_k": 0.214, "along_x_y_and_z_at_300_k_w_per_m_k": [0.285, 0.189, 0.168], "by_temperature_w_per_m_k": {"100 K": 0.174, "150 K": 0.194, "200 K": 0.204, "250 K": 0.21, "300 K": 0.214, "400 K": 0.218, "500 K": 0.22, "600 K": 0.222}}, "dielectric_response": {"method": "Perturbation theory in r²SCAN+rVV10 by our DFT code, on one shifted k-point, with the ions' part from the harmonic modes at Γ. One soft mode can dominate that part in a cell.", "known_error": "These weren't checked against measurements, and defect levels in a quenched cell's gap can inflate them. In 99 chalcogenide cells the electronic constant was a median 6% above that of a method in VASP, and the static one 9%. In this cell, the program warned that the k-points may be too few for this response.", "electronic_dielectric_constant": 7.53, "static_dielectric_constant": 10.0, "mean_born_charges_e": {"Ge": 0.82, "S": -1.64, "Se": -1.44, "Si": 1.91}}, "run_times": ["r²SCAN+rVV10 relaxation, perturbation theory with a field and Allen–Feldman sums in our DFT code (100 atoms): 719 s on 16 vCPUs (AMD EPYC)."]}